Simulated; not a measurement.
{"formula": "Rb2Pu3IrO12", "space_group": "C2", "property": "magnetic ground state among collinear orders", "method": {"name": "r²SCAN", "program": "dft", "known_error": "On compounds of Ce, Yb and the actinides in our tests, it told rightly whether a magnet has a net moment or is an antiferromagnet in 29 of 41, and gave moments to 30 of 43 that have no magnetic order."}, "notes": ["The moments are spins alone, and a site's is that within a sphere whose radius is about 0.4 of its atom's shortest bond. That holds only a third to three quarters of a 4d or 5d ion's spin.", "A label such as Pu2 counts that element's sites, in the structure's order.", "The values with spin–orbit coupling rest on a further run, with no atom moved and the spins started along c. All the others leave it out. A small change in an actinide's spin doesn't show that the coupling matters little.", "The polarisation is averaged over about 0.1 eV.", "A partly filled 5f shell has several states in r²SCAN, and a calculation can end in one that is up to 0.1 eV per atom above the lowest, with another gap and another ranking of the magnetic orders. An order of the 5f electrons can distort a crystal far more here than it really does: in our tests it strained a cubic one by 3.5%.", "The moments on plutonium are the spins alone, without the orbital moment, which opposes the spin and is usually as large or larger. The real moments on plutonium, and their order, may be quite different, or they may vanish.", "Without a U, r²SCAN can turn an insulating oxide or halide with moments into a metal.", "The magnetic orders were compared without spin–orbit coupling, which is strong on Ir, and can change which is lowest.", "r²SCAN can give a metal moments that are too large, or that the real one lacks, and can choose the wrong order."], "caution": "Some of these results are doubtful; see the notes after them.", "values": {"magnetic_order": "ferrimagnetic", "kind_of_order_is_decided_in_this_method": true, "net_moment_μB_per_formula_unit": 5.0, "magnetisation_T": 0.19, "site_moments_μB": {"Pu2": 2.15, "Pu1": 2.05, "Ir": -0.54, "O1": -0.23, "O3": -0.16, "O2": -0.15, "O6": -0.14, "O5": -0.14, "O4": -0.14}, "spin_polarisation_at_fermi_level_percent": 100, "whole_band_gap_of_the_insulating_spin_eV": 1.15, "with_spin_orbit": {"sizes_of_spin_moments_μB": {"Pu": {"from": 1.78, "to": 1.96}, "Ir": 0.44, "O": 0.13}, "net_spin_moment_μB_per_formula_unit": 4.75}, "without_it_on_the_same_k_points": {"sizes_of_spin_moments_μB": {"Pu": {"from": 2.05, "to": 2.16}, "Ir": 0.54, "O": 0.16}, "net_spin_moment_μB_per_formula_unit": 5.0}, "list_of_orders": [{"order": "the ground state's order (spins opposed in all of the Ir–Pu pairs at 3.74 Å, none of the Pu–Pu pairs at 3.91 Å and none at 6.37 Å)", "energy_meV_per_magnetic_atom": 0}, {"order": "spins opposed in 5/6 of the Ir–Pu pairs at 3.74 Å, 1/3 of the Pu–Pu pairs at 3.91 Å and 1/3 at 6.37 Å", "energy_meV_per_magnetic_atom": 25}, {"order": "spins opposed in none of the Pu–Pu pairs at 3.91 Å and all at 6.37 Å (no moment on Ir)", "energy_meV_per_magnetic_atom": 30}]}, "structure": {"cell": {"a": 12.61, "b": 7.787, "c": 7.586, "beta": 122.69}, "sites": [["Rb", "4c", 0.1348, 0, 0.8755], ["Pu", "2a", 0, 0.5577, 0], ["Pu", "4c", 0.249, 0.3068, 0.4998], ["Ir", "2b", 0, 0.5583, 0.5], ["O", "4c", 0.0607, 0.5617, 0.7931], ["O", "4c", 0.1202, 0.744, 0.5553], ["O", "4c", 0.1211, 0.3742, 0.558], ["O", "4c", 0.1267, 0.7449, 0.1713], ["O", "4c", 0.1301, 0.3757, 0.1731], ["O", "4c", 0.1778, 0.0567, 0.4304]], "relaxed_in": "r²SCAN", "starting_structure": "a calculated one from the Alexandria database"}, "ground_state": {"method": "r²SCAN", "program": "dft", "energy_above_hull_meV_per_atom": 116}, "notes_on_the_results": {"notes": ["By their coarse meshes of k-points, the list's energies can be several meV off.", "The crystal's relaxation began in space group R-3m with 18 atoms in the primitive cell, and didn't keep that symmetry.", "Spins are opposed in all of the Ir–Pu2 pairs at 3.71 Å and in all of the Ir–Pu1 pairs at 3.79 Å. The pairs that O bridges at over 140° are Ir–O–Pu at 3.71 Å (141°) and 3.79 Å (142°), all opposed.", "This is the lowest state found from nine collinear starts. The list's distances and energies, per Pu or Ir atom, are from rougher runs with fewer k-points, on the structure to which parallel spins first relaxed. Some spins of a parallel start turned over by themselves, so there is no relaxed parallel state to compare with. Relaxing the crystal in its magnetic order failed or led to another order, so its structure is not its own minimum. The list leaves out further states, from +36 up.", "The state that parallel spins led to gains 38 meV per Pu or Ir atom by a distortion that changes the crystal's symmetry, to which an opposed order led. Much of that gain may come from another filling of the f orbitals, and not from the atoms' moves.", "It is a half-metal, with its gap in the minority spin. r²SCAN puts the filled 5f levels of plutonium too high and the empty ones too low, which can close a gap, and then makes its magnetic order and spin polarisation unreliable."]}}